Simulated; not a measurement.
{"formula": "CoAs3", "space_group": "Im-3", "property": "the gap and the moments in a hybrid functional", "method": {"name": "a hybrid functional, starting from the crystal as relaxed in r²SCAN", "program": "dft", "settings": {"hybrid": "B3LYP"}, "run_in": "B3LYP", "as_run": ["The DFT code calculated the crystal as relaxed in r²SCAN, with no atom moved, in B3LYP, which has 20% exact exchange at every range, with parameters fitted to molecules."], "in_general": "Bands and any moments are made self-consistent in the hybrid from the ground state's magnetic order, with atoms held and without spin–orbit coupling. The less a crystal screens, the more exact exchange it needs. In our tests against 125 nonmagnetic solids' measured gaps, HSE06 was mostly nearer where PBE0 gave under 5 eV, which averaged 0.5 too wide. PBE0 was nearer above. Beyond 6.5 eV both fell short. The DFT code gives the levels and the moments, and our own scripts find the band edges among them.", "caveats": ["If this gap lies between the filled and the empty d levels of Co, a hybrid may overstate it, since in pyrite HSE06 sets such levels over 1 eV farther apart than GW does (Zhang and Jiang, 2021, Front. Chem. 9, 747972)."]}, "notes": ["The DFT code calculated the crystal as relaxed in r²SCAN, with no atom moved, in B3LYP, which has 20% exact exchange at every range, with parameters fitted to molecules."], "values": {"band_gap_by_B3LYP_in_eV": 0.87}, "structure": {"cell": {"a": 8.201}, "sites": [["Co", "8c", 0.25, 0.25, 0.25], ["As", "24g", 0, 0.1507, 0.3418]], "relaxed_in": "r²SCAN", "starting_structure": "a measured one from the Crystallography Open Database"}, "notes_on_the_results": {"notes": ["Band gap (B3LYP): 0.87 eV, direct, at Γ. If this gap lies between the filled and the empty d levels of Co, a hybrid may overstate it, since in pyrite HSE06 sets such levels over 1 eV farther apart than GW does (Zhang and Jiang, 2021, Front. Chem. 9, 747972). r²SCAN's own gap is 0.18 eV, and direct."]}, "run_times": {"this_calculation": ["B3LYP single point (16 atoms, 4×4×4 k-mesh): 56 s on 16 vCPUs (AMD EPYC).", "B3LYP single point with band energies, 2 runs (16 atoms, 4×4×4 k-mesh): 73 s (bands at 2 k-points) and 2.5 min (bands at 1 k-point) on 16 vCPUs (AMD EPYC).", "Together these used 74 vCPU-minutes."]}}